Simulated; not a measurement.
{"formula": "BaAgI3", "space_group": "C2/m", "property": "orbital make-up of the electronic states", "method": {"name": "r²SCAN+rVV10, with Löwdin's projections of the states", "program": "our DFT code", "known_error": "In our tests on 61 crystals, our DFT code and VASP agreed within 0.05 eV on a centre and 1 point on a share nine times in ten, but another choice of orbitals often changes a share by 10 to 60% of itself, and typically moves a centre by 0.1 eV, or by 0.3 for an early metal's d and 0.7 for a metal's p."}, "notes": ["Our DFT code projects the states on free atoms' orbitals, made orthogonal by Löwdin's method, and our own script averages over energy, so counts and shares are approximate.", "A shell's centre is the mean energy of the middle 80% of its filled states, over all its element's atoms, and its marks are the means around their 10% and 90% points. Its count includes its share of the bonds, so a formally empty shell has one too.", "Energies are from the valence-band top, and states are counted down to −12 eV, or −17 for Ba 5p and I 5p. A shell may have gaps between its marks, so its centre is a mean and needn't be a level. Weight in a distant band can pull a mark far out, and the centre too.", "The shares of the highest filled and the lowest empty state are means over any states that are degenerate with them. Those within 0.3 eV can differ, since a flatter band nearby can outweigh that state.", "The empty d shell of Ba is projected on for the shares, and not for the counts.", "The d shell of Ba is wide enough to take in part of the neighbours' states, so its weight in the filled states can be too high.", "These states are calculated without spin–orbit coupling, which would split Ba 5p and I 5p.", "The remaining notes are on the crystal's structure and ground state.", "r²SCAN+rVV10 puts Cu's and Ag's filled d levels too high, so such a compound's gap is typically 1 to 2 eV too narrow, and can close.", "With spin–orbit coupling a gap in r²SCAN+rVV10 is usually too narrow, so it needn't be nearer the real one than the gap without."], "caution": "Some of these results are doubtful; see the notes after them.", "values": {"filled_shells": {"Ag 4d": {"electrons_per_atom": 9.9, "centre_eV": -2.76, "lower_mark_eV": -3.6, "upper_mark_eV": -1.0}, "Ba 5p": {"electrons_per_atom": 6.0, "centre_eV": -12.82, "lower_mark_eV": -13.1, "upper_mark_eV": -11.9}, "I 5p": {"electrons_per_atom": 5.6, "centre_eV": -1.83, "lower_mark_eV": -3.5, "upper_mark_eV": -0.6}}, "shares_within_0.3_eV_of_the_valence_band_top_percent": {"I 5p": 79, "Ag 4d": 18, "Ba 5d": 2, "the rest": 2}, "shares_within_0.3_eV_of_the_conduction_band_bottom_percent": {"Ba 5d": 51, "I 5p": 6, "the rest": 43}, "shares_of_the_highest_filled_state_percent": {"I 5p": 82, "Ag 4d": 17, "the rest": 1}, "shares_of_the_lowest_empty_state_percent": {"I 5p": 5, "the rest": 95}}, "structure": {"cell": {"a": 14.896, "b": 10.692, "c": 5.038, "beta": 89.18}, "sites": [["Ag", "4g", 0, 0.1924, 0], ["Ba", "4i", 0.2636, 0, 0.2295], ["I", "4i", 0.1048, 0, 0.7356], ["I", "8j", 0.1409, 0.3067, 0.268]], "relaxed_in": "r²SCAN+rVV10", "starting_structure": "a calculated one from the Alexandria database"}, "ground_state": {"method": "r²SCAN+rVV10", "program": "our DFT code", "energy_above_hull_meV_per_atom": 43, "magnetic_order": "none"}, "notes_on_the_results": {"notes": ["The highest energy at which Ba 5p holds most of the states is −12.71 eV, and the next band begins 0.30 eV above that.", "The rest of the states lies in shells that aren't named, such as most elements' outer s, or in no orbital, as between the atoms. At the conduction-band bottom it is so large that the named shells are a poor description. Most metals' empty p shells aren't projected on, so their neighbours' counts and shares take in part of that weight."]}, "run_times": {"this_property": ["Our DFT code, r²SCAN+rVV10 single point with density of states, 2 runs (10 atoms, 45 k-points, 539-point k-mesh for the density of states): 51 to 58 s each on 16 vCPUs (Intel Xeon).", "Of these, the runs added for the analysis of the shells (methods run: r²SCAN+rVV10) used 15 vCPU-minutes.", "Of these, the runs added for the analysis of the band edges (methods run: r²SCAN+rVV10) used 14 vCPU-minutes.", "A calculation may also rest on runs that weren't added for it."]}}